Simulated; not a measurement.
{"material": "amorphous Ba₀.₇Sc₀.₃O₁.₁₅ on GaN", "family": "amorphous insulators on GaN and silicon carbide", "design": {"channel": "GaN", "host": "Ba", "guest": "Sc", "share": 0.3, "nitrogen": 0}, "what": "one periodic stack of amorphous Ba₀.₇Sc₀.₃O₁.₁₅ and GaN(0001), with two interfaces", "formula": "Ba32Ga120Sc14H18N120O62", "method": "Quenched from the melt with the learned potential PET-MAD, and partly relaxed in r²SCAN with the channel's inner planes held. The barriers use this stack's line-up, HSE06 edges for the channel, and dielectric-dependent PBE0 edges for the vibrating glass. The channel is two mirrored halves, whose backs are capped with hydrogen and face each other across a gap.", "check_against_measurements": {"summary": "Barriers for holes were compared with 18 photoemission values from three groups, mostly of simple oxides on GaN. A change of insulator within one group's values was 0.63 eV off, against 1.03 eV for predicting no change, but among the metal oxides alone it was hardly better than predicting no change. Barriers for electrons failed the same check (1.6 eV off, no better than no change), and oxynitrides, the interface's own dipole and the other properties are unchecked.", "properties": {"barrier for holes": {"bar": "missed, with an error in a change of 0.63 eV, where 0.5 was allowed and predicting no change gives 1.03", "least_change_taken_as_resolved": "0.65 eV"}}, "failed": {"barrier for electrons": "an error in a change of 1.63 eV, against a bar of 0.50 and 1.60 for predicting no change"}}, "known_limit": "Against 12 measured cases on GaN and SiC, ten of this method's conduction edges were within about 0.8 eV, as often high as low. MgO's was about 3 eV too low, and that of an oxide of Al and Ti 1.5 eV too high. So a change in the barrier for electrons between insulators was no better than predicting none.", "caveats": ["By our own rule, a cell is partly crystallised if its cations' strongest Bragg peak is over half a perfect crystal's. Glassy ones have 0.15 to 0.4 of it, and some lie between.", "The hybrid's gaps of these glasses can miss those of real films by about 2 eV either way. Silica's is 9.9 eV against a measured 8.9 (Afanas'ev and Stesmans, 2000), and MgO's barriers on GaN are 2.3 eV for holes and 0.1 for electrons, against a measured 1.2 and 2.8 (Supardan and colleagues, 2019)."], "quench_ps": 13.8, "partly_crystallised": false, "strongest_bragg_peak_of_the_cations": 0.307, "barriers_ev": {"electrons": 1.112, "holes": 0.194}, "r2scan_gap_at_one_k_point_ev": 1.728, "largest_force_left_ev_angstrom": 0.113, "structure_from_learned_potential": {"lattice_angstrom": [[9.567, 5.524, 0.0], [-9.567, 5.524, 0.0], [0.0, 0.0, 52.398]], "sites_fractional": [["Ga", 0.0025, 0.4959, 0.5365], ["Ga", 0.1563, 0.8282, 0.5386], ["Ga", 0.9969, 0.0175, 0.5316], ["Ga", 0.152, 0.3162, 0.5317], ["Ga", 0.3359, 0.6678, 0.5383], ["Ga", 0.3294, 0.1586, 0.5364], ["Ga", 0.4934, 0.4926, 0.5381], ["Ga", 0.6726, 0.8415, 0.5374], ["Ga", 0.5025, 0.9992, 0.5374], ["Ga", 0.6712, 0.334, 0.5382], ["Ga", 0.8315, 0.6699, 0.529], ["Ga", 0.8524, 0.1703, 0.5303], ["N", 0.1663, 0.6669, 0.5249], ["N", 0.33, 0.992, 0.5248], ["N", 0.1731, 0.1643, 0.5206], ["N", 0.3263, 0.4923, 0.5253], ["N", 0.5026, 0.8324, 0.5243], ["N", 0.5015, 0.3293, 0.5247], ["N", 0.66, 0.6645, 0.5248], ["N", 0.8266, 0.9954, 0.5195], ["N", 0.6765, 0.1698, 0.5249], ["N", 0.8356, 0.5028, 0.5243], ["N", 0.9972, 0.8424, 0.5239], ["N", 0.004, 0.3414, 0.5194], ["Ga", 0.1674, 0.6669, 0.4872], ["Ga", 0.3329, 0.9986, 0.487], ["Ga", 0.1689, 0.1669, 0.4842], ["Ga", 0.333, 0.5002, 0.4868], ["Ga", 0.5002, 0.8334, 0.4869], ["Ga", 0.5, 0.3328, 0.487], ["Ga", 0.6633, 0.6666, 0.486], ["Ga", 0.8315, 0.9982, 0.4836], ["Ga", 0.6666, 0.1667, 0.4865], ["Ga", 0.8335, 0.4978, 0.4858], ["Ga", 0.0024, 0.8359, 0.4854], ["Ga", 0.0008, 0.3352, 0.4836], ["N", 0.0, 0.5, 0.4737], ["N", 0.1667, 0.8333, 0.4737], ["N", 0.0, 0.0, 0.4737], ["N", 0.1667, 0.3333, 0.4737], ["N", 0.3333, 0.6667, 0.4737], ["N", 0.3333, 0.1667, 0.4737], ["N", 0.5, 0.5, 0.4737], ["N", 0.6667, 0.8333, 0.4737], ["N", 0.5, 0.0, 0.4737], ["N", 0.6667, 0.3333, 0.4737], ["N", 0.8333, 0.6667, 0.4737], ["N", 0.8333, 0.1667, 0.4737], ["Ga", 0.0, 0.5, 0.4363], ["Ga", 0.1667, 0.8333, 0.4363], ["Ga", 0.0, 0.0, 0.4363], ["Ga", 0.1667, 0.3333, 0.4363], ["Ga", 0.3333, 0.6667, 0.4363], ["Ga", 0.3333, 0.1667, 0.4363], ["Ga", 0.5, 0.5, 0.4363], ["Ga", 0.6667, 0.8333, 0.4363], ["Ga", 0.5, 0.0, 0.4363], ["Ga", 0.6667, 0.3333, 0.4363], ["Ga", 0.8333, 0.6667, 0.4363], ["Ga", 0.8333, 0.1667, 0.4363], ["N", 0.1667, 0.6667, 0.4241], ["N", 0.3333, 1.0, 0.4241], ["N", 0.1667, 0.1667, 0.4241], ["N", 0.3333, 0.5, 0.4241], ["N", 0.5, 0.8333, 0.4241], ["N", 0.5, 0.3333, 0.4241], ["N", 0.6667, 0.6667, 0.4241], ["N", 0.8333, 1.0, 0.4241], ["N", 0.6667, 0.1667, 0.4241], ["N", 0.8333, 0.5, 0.4241], ["N", 0.0, 0.8333, 0.4241], ["N", 1.0, 0.3333, 0.4241], ["Ga", 0.1667, 0.6667, 0.3868], ["Ga", 0.3333, 1.0, 0.3868], ["Ga", 0.1667, 0.1667, 0.3868], ["Ga", 0.3333, 0.5, 0.3868], ["Ga", 0.5, 0.8333, 0.3868], ["Ga", 0.5, 0.3333, 0.3868], ["Ga", 0.6667, 0.6667, 0.3868], ["Ga", 0.8333, 1.0, 0.3868], ["Ga", 0.6667, 0.1667, 0.3868], ["Ga", 0.8333, 0.5, 0.3868], ["Ga", 0.0, 0.8333, 0.3868], ["Ga", 1.0, 0.3333, 0.3868], ["N", 0.0, 0.5, 0.3746], ["N", 0.1667, 0.8333, 0.3746], ["N", 0.0, 0.0, 0.3746], ["N", 0.1667, 0.3333, 0.3746], ["N", 0.3333, 0.6667, 0.3746], ["N", 0.3333, 0.1667, 0.3746], ["N", 0.5, 0.5, 0.3746], ["N", 0.6667, 0.8333, 0.3746], ["N", 0.5, 0.0, 0.3746], ["N", 0.6667, 0.3333, 0.3746], ["N", 0.8333, 0.6667, 0.3746], ["N", 0.8333, 0.1667, 0.3746], ["Ga", 0.0, 0.5, 0.3372], ["Ga", 0.1667, 0.8333, 0.3372], ["Ga", 0.0, 0.0, 0.3372], ["Ga", 0.1667, 0.3333, 0.3372], ["Ga", 0.3333, 0.6667, 0.3372], ["Ga", 0.3333, 0.1667, 0.3372], ["Ga", 0.5, 0.5, 0.3372], ["Ga", 0.6667, 0.8333, 0.3372], ["Ga", 0.5, 0.0, 0.3372], ["Ga", 0.6667, 0.3333, 0.3372], ["Ga", 0.8333, 0.6667, 0.3372], ["Ga", 0.8333, 0.1667, 0.3372], ["N", 0.1667, 0.6667, 0.325], ["N", 0.3333, 1.0, 0.325], ["N", 0.1667, 0.1667, 0.325], ["N", 0.3333, 0.5, 0.325], ["N", 0.5, 0.8333, 0.325], ["N", 0.5, 0.3333, 0.325], ["N", 0.6667, 0.6667, 0.325], ["N", 0.8333, 1.0, 0.325], ["N", 0.6667, 0.1667, 0.325], ["N", 0.8333, 0.5, 0.325], ["N", 0.0, 0.8333, 0.325], ["N", 1.0, 0.3333, 0.325], ["H", 0.3333, 1.0, 0.3055], ["H", 0.1667, 0.1667, 0.3055], ["H", 0.3333, 0.5, 0.3055], ["H", 0.5, 0.8333, 0.3055], ["H", 0.6667, 0.6667, 0.3055], ["H", 0.6667, 0.1667, 0.3055], ["H", 0.8333, 0.5, 0.3055], ["H", 0.0, 0.8333, 0.3055], ["H", 1.0, 0.3333, 0.3055], ["Ga", 0.0033, 0.5152, 0.9993], ["Ga", 0.1689, 0.8413, 0.9992], ["Ga", 0.9989, 0.0016, 0.0101], ["Ga", 0.1667, 0.3373, 0.0061], ["Ga", 0.3349, 0.6717, 0.9961], ["Ga", 0.3353, 0.1669, 0.9968], ["Ga", 0.502, 0.5009, 0.9992], ["Ga", 0.6736, 0.8447, 0.9974], ["Ga", 0.5055, 0.0053, 0.9971], ["Ga", 0.673, 0.3355, 0.9992], ["Ga", 0.8314, 0.6685, 0.007], ["Ga", 0.8534, 0.178, 0.9977], ["N", 0.172, 0.676, 0.0117], ["N", 0.3387, 0.0066, 0.0115], ["N", 0.1694, 0.1694, 0.0124], ["N", 0.3365, 0.5038, 0.0115], ["N", 0.503, 0.8357, 0.0104], ["N", 0.5024, 0.3335, 0.0114], ["N", 0.6658, 0.6726, 0.0118], ["N", 0.8353, 0.0074, 0.0135], ["N", 0.679, 0.1708, 0.0104], ["N", 0.8337, 0.5033, 0.0134], ["N", 0.9987, 0.834, 0.0144], ["N", 0.0057, 0.348, 0.013], ["Ga", 0.1683, 0.6679, 0.0487], ["Ga", 0.3353, 0.0013, 0.0486], ["Ga", 0.1709, 0.1689, 0.0511], ["Ga", 0.3359, 0.5036, 0.0496], ["Ga", 0.4995, 0.8339, 0.048], ["Ga", 0.5005, 0.3329, 0.0487], ["Ga", 0.6645, 0.6678, 0.0499], ["Ga", 0.8293, 0.0006, 0.0506], ["Ga", 0.6675, 0.1663, 0.0483], ["Ga", 0.8331, 0.4979, 0.0505], ["Ga", 0.0016, 0.8318, 0.0519], ["Ga", 0.9983, 0.3347, 0.0502], ["N", 0.0, 0.5, 0.0618], ["N", 0.1667, 0.8333, 0.0618], ["N", 0.0, 0.0, 0.0618], ["N", 0.1667, 0.3333, 0.0618], ["N", 0.3333, 0.6667, 0.0618], ["N", 0.3333, 0.1667, 0.0618], ["N", 0.5, 0.5, 0.0618], ["N", 0.6667, 0.8333, 0.0618], ["N", 0.5, 0.0, 0.0618], ["N", 0.6667, 0.3333, 0.0618], ["N", 0.8333, 0.6667, 0.0618], ["N", 0.8333, 0.1667, 0.0618], ["Ga", 0.0, 0.5, 0.0991], ["Ga", 0.1667, 0.8333, 0.0991], ["Ga", 0.0, 0.0, 0.0991], ["Ga", 0.1667, 0.3333, 0.0991], ["Ga", 0.3333, 0.6667, 0.0991], ["Ga", 0.3333, 0.1667, 0.0991], ["Ga", 0.5, 0.5, 0.0991], ["Ga", 0.6667, 0.8333, 0.0991], ["Ga", 0.5, 0.0, 0.0991], ["Ga", 0.6667, 0.3333, 0.0991], ["Ga", 0.8333, 0.6667, 0.0991], ["Ga", 0.8333, 0.1667, 0.0991], ["N", 0.1667, 0.6667, 0.1113], ["N", 0.3333, 1.0, 0.1113], ["N", 0.1667, 0.1667, 0.1113], ["N", 0.3333, 0.5, 0.1113], ["N", 0.5, 0.8333, 0.1113], ["N", 0.5, 0.3333, 0.1113], ["N", 0.6667, 0.6667, 0.1113], ["N", 0.8333, 1.0, 0.1113], ["N", 0.6667, 0.1667, 0.1113], ["N", 0.8333, 0.5, 0.1113], ["N", 0.0, 0.8333, 0.1113], ["N", 1.0, 0.3333, 0.1113], ["Ga", 0.1667, 0.6667, 0.1487], ["Ga", 0.3333, 1.0, 0.1487], ["Ga", 0.1667, 0.1667, 0.1487], ["Ga", 0.3333, 0.5, 0.1487], ["Ga", 0.5, 0.8333, 0.1487], ["Ga", 0.5, 0.3333, 0.1487], ["Ga", 0.6667, 0.6667, 0.1487], ["Ga", 0.8333, 1.0, 0.1487], ["Ga", 0.6667, 0.1667, 0.1487], ["Ga", 0.8333, 0.5, 0.1487], ["Ga", 0.0, 0.8333, 0.1487], ["Ga", 1.0, 0.3333, 0.1487], ["N", 0.0, 0.5, 0.1609], ["N", 0.1667, 0.8333, 0.1609], ["N", 0.0, 0.0, 0.1609], ["N", 0.1667, 0.3333, 0.1609], ["N", 0.3333, 0.6667, 0.1609], ["N", 0.3333, 0.1667, 0.1609], ["N", 0.5, 0.5, 0.1609], ["N", 0.6667, 0.8333, 0.1609], ["N", 0.5, 0.0, 0.1609], ["N", 0.6667, 0.3333, 0.1609], ["N", 0.8333, 0.6667, 0.1609], ["N", 0.8333, 0.1667, 0.1609], ["Ga", 0.0, 0.5, 0.1983], ["Ga", 0.1667, 0.8333, 0.1983], ["Ga", 0.0, 0.0, 0.1983], ["Ga", 0.1667, 0.3333, 0.1983], ["Ga", 0.3333, 0.6667, 0.1983], ["Ga", 0.3333, 0.1667, 0.1983], ["Ga", 0.5, 0.5, 0.1983], ["Ga", 0.6667, 0.8333, 0.1983], ["Ga", 0.5, 0.0, 0.1983], ["Ga", 0.6667, 0.3333, 0.1983], ["Ga", 0.8333, 0.6667, 0.1983], ["Ga", 0.8333, 0.1667, 0.1983], ["N", 0.1667, 0.6667, 0.2105], ["N", 0.3333, 1.0, 0.2105], ["N", 0.1667, 0.1667, 0.2105], ["N", 0.3333, 0.5, 0.2105], ["N", 0.5, 0.8333, 0.2105], ["N", 0.5, 0.3333, 0.2105], ["N", 0.6667, 0.6667, 0.2105], ["N", 0.8333, 1.0, 0.2105], ["N", 0.6667, 0.1667, 0.2105], ["N", 0.8333, 0.5, 0.2105], ["N", 0.0, 0.8333, 0.2105], ["N", 1.0, 0.3333, 0.2105], ["H", 0.3333, 1.0, 0.2299], ["H", 0.1667, 0.1667, 0.2299], ["H", 0.3333, 0.5, 0.2299], ["H", 0.5, 0.8333, 0.2299], ["H", 0.6667, 0.6667, 0.2299], ["H", 0.6667, 0.1667, 0.2299], ["H", 0.8333, 0.5, 0.2299], ["H", 0.0, 0.8333, 0.2299], ["H", 1.0, 0.3333, 0.2299], ["O", 0.9041, 0.6984, 0.867], ["Ba", 0.741, 0.3196, 0.7038], ["O", 0.5199, 0.3928, 0.7779], ["Ba", 0.2801, 0.425, 0.7814], ["O", 0.9782, 0.4316, 0.5694], ["O", 0.3965, 0.8831, 0.7352], ["O", 0.1847, 0.9796, 0.7651], ["Ba", 0.3221, 0.8458, 0.5985], ["O", 0.5225, 0.8581, 0.6322], ["Sc", 0.9419, 0.8183, 0.8972], ["O", 0.7608, 0.1664, 0.6661], ["O", 0.9992, 0.8998, 0.7041], ["O", 0.0065, 0.5491, 0.6865], ["O", 0.3479, 0.5831, 0.7412], ["Ba", 0.1802, 0.4245, 0.5922], ["O", 0.1356, 0.8738, 0.9674], ["O", 0.6863, 0.3559, 0.9643], ["O", 0.6701, 0.1171, 0.8868], ["Ba", 0.5344, 0.6383, 0.8608], ["Sc", 0.6836, 0.3716, 0.767], ["O", 0.6294, 0.4357, 0.9188], ["O", 0.6521, 0.8976, 0.7498], ["O", 0.5248, 0.1847, 0.7487], ["Ba", 0.595, 0.7098, 0.6019], ["O", 0.4622, 0.2813, 0.6222], ["O", 0.8041, 0.5097, 0.7416], ["Ba", 0.6121, 0.157, 0.8235], ["O", 0.0954, 0.7951, 0.5721], ["Sc", 0.5773, 0.4668, 0.815], ["Ba", 0.7438, 0.3958, 0.8772], ["O", 0.3141, 0.65, 0.9619], ["O", 0.1958, 0.3117, 0.6839], ["Sc", 0.515, 0.3414, 0.9488], ["O", 0.9387, 0.4822, 0.9128], ["O", 0.2664, 0.9199, 0.6625], ["O", 0.0663, 0.2041, 0.6221], ["Sc", 0.5684, 0.0275, 0.7587], ["Ba", 0.3021, 0.0228, 0.7119], ["Ba", 0.3125, 0.715, 0.6621], ["O", 0.4866, 0.2415, 0.6875], ["O", 0.8491, 0.8071, 0.6278], ["Sc", 0.3572, 0.1855, 0.7672], ["Sc", 0.4846, 0.7676, 0.7281], ["Ba", 0.6469, 0.8183, 0.7996], ["O", 0.9094, 0.8256, 0.7901], ["O", 0.6388, 0.9071, 0.8464], ["O", 0.4878, 0.9508, 0.7914], ["O", 0.7307, 0.2078, 0.7776], ["Ba", 0.1056, 0.4423, 0.9403], ["Ba", 0.2338, 0.8029, 0.7857], ["O", 0.2859, 0.2544, 0.7404], ["Ba", 0.0059, 0.9884, 0.5944], ["Ba", 0.8785, 0.0945, 0.8619], ["O", 0.9989, 0.1685, 0.5561], ["Ba", 0.2944, 0.8538, 0.9368], ["O", 0.5082, 0.014, 0.9626], ["Sc", 0.9241, 0.2628, 0.769], ["O", 0.9815, 0.5318, 0.9654], ["O", 0.3006, 0.1548, 0.5709], ["Ba", 0.8608, 0.7665, 0.7437], ["O", 0.743, 0.8899, 0.5701], ["O", 0.8605, 0.7158, 0.9306], ["Ba", 0.2806, 0.1179, 0.8519], ["O", 0.5201, 0.7372, 0.6923], ["Sc", 0.5221, 0.9383, 0.8723], ["O", 0.515, 0.5042, 0.9646], ["Sc", 0.9379, 0.4744, 0.8133], ["O", 0.8841, 0.3313, 0.8395], ["O", 0.6715, 0.3366, 0.5737], ["O", 0.5225, 0.0162, 0.5719], ["Sc", 0.9161, 0.7618, 0.8283], ["O", 0.5292, 0.3402, 0.8445], ["Ba", 0.0479, 0.1432, 0.7208], ["O", 0.0452, 0.4585, 0.7831], ["O", 0.3245, 0.1924, 0.9626], ["O", 0.9379, 0.2949, 0.7324], ["O", 0.4454, 0.555, 0.8168], ["O", 0.7515, 0.4428, 0.8033], ["Ba", 0.726, 0.9169, 0.6631], ["O", 0.8902, 0.968, 0.9022], ["Ba", 0.6039, 0.697, 0.9323], ["Ba", 0.1546, 0.7208, 0.8696], ["Sc", 0.4801, 0.3028, 0.5861], ["O", 0.0057, 0.1456, 0.7774], ["O", 0.3758, 0.9555, 0.8531], ["Sc", 0.8385, 0.5276, 0.9385], ["O", 0.0242, 0.9757, 0.8332], ["Ba", 0.996, 0.759, 0.6665], ["O", 0.1442, 0.8986, 0.9002], ["O", 0.4903, 0.4812, 0.5734], ["O", 0.7111, 0.662, 0.8282], ["O", 0.7253, 0.879, 0.9642], ["O", 0.9397, 0.2026, 0.9661], ["Ba", 0.7555, 0.1454, 0.5885], ["O", 0.3527, 0.6718, 0.5729], ["O", 0.0493, 0.6778, 0.823], ["O", 0.1224, 0.5735, 0.6234], ["Ba", 0.0885, 0.5564, 0.73], ["Ba", 0.2413, 0.178, 0.6503], ["Ba", 0.5239, 0.1231, 0.6494], ["O", 0.2748, 0.1755, 0.8028], ["Ba", 0.0151, 0.3518, 0.6584], ["O", 0.4368, 0.7667, 0.8936], ["Ba", 0.4239, 0.4348, 0.7068], ["Ba", 0.9258, 0.5778, 0.598], ["Sc", 0.0718, 0.0265, 0.7938], ["Ba", 0.0207, 0.9957, 0.9473], ["Ba", 0.7205, 0.0983, 0.936]]}, "structure_after_r2scan": {"lattice_angstrom": [[9.567, 5.524, 0.0], [-9.567, 5.524, 0.0], [0.0, 0.0, 52.398]], "sites_fractional": [["Ga", 0.0041, 0.4953, 0.5361], ["Ga", 0.1553, 0.8259, 0.5386], ["Ga", 0.9966, 0.0162, 0.5321], ["Ga", 0.1517, 0.3149, 0.5318], ["Ga", 0.3344, 0.6634, 0.5386], ["Ga", 0.3277, 0.1563, 0.5362], ["Ga", 0.4919, 0.4875, 0.5382], ["Ga", 0.6699, 0.8364, 0.5374], ["Ga", 0.4994, 0.997, 0.5379], ["Ga", 0.6707, 0.3311, 0.5386], ["Ga", 0.8319, 0.668, 0.5297], ["Ga", 0.8512, 0.1684, 0.5328], ["N", 0.1673, 0.6661, 0.5245], ["N", 0.3283, 0.9901, 0.5245], ["N", 0.1716, 0.1629, 0.5204], ["N", 0.3263, 0.4899, 0.525], ["N", 0.5006, 0.8301, 0.5246], ["N", 0.5009, 0.3261, 0.5245], ["N", 0.6593, 0.6608, 0.5248], ["N", 0.8251, 0.9939, 0.5203], ["N", 0.6748, 0.1665, 0.5253], ["N", 0.8354, 0.5009, 0.5242], ["N", 0.9966, 0.841, 0.5238], ["N", 0.0015, 0.3365, 0.5197], ["Ga", 0.1678, 0.6671, 0.4872], ["Ga", 0.3327, 0.9983, 0.4871], ["Ga", 0.1687, 0.1668, 0.4843], ["Ga", 0.3328, 0.4998, 0.4869], ["Ga", 0.4998, 0.8333, 0.4873], ["Ga", 0.5001, 0.3322, 0.4871], ["Ga", 0.6634, 0.6662, 0.4863], ["Ga", 0.8313, 0.9988, 0.4844], ["Ga", 0.6671, 0.1663, 0.4871], ["Ga", 0.8333, 0.4976, 0.4861], ["Ga", 0.0022, 0.8359, 0.4857], ["Ga", 0.0001, 0.3342, 0.484], ["N", 0.0, 0.5, 0.4737], ["N", 0.1667, 0.8333, 0.4737], ["N", 0.0, 0.0, 0.4737], ["N", 0.1667, 0.3333, 0.4737], ["N", 0.3333, 0.6667, 0.4737], ["N", 0.3333, 0.1667, 0.4737], ["N", 0.5, 0.5, 0.4737], ["N", 0.6667, 0.8333, 0.4737], ["N", 0.5, 0.0, 0.4737], ["N", 0.6667, 0.3333, 0.4737], ["N", 0.8333, 0.6667, 0.4737], ["N", 0.8333, 0.1667, 0.4737], ["Ga", 0.0, 0.5, 0.4363], ["Ga", 0.1667, 0.8333, 0.4363], ["Ga", 0.0, 0.0, 0.4363], ["Ga", 0.1667, 0.3333, 0.4363], ["Ga", 0.3333, 0.6667, 0.4363], ["Ga", 0.3333, 0.1667, 0.4363], ["Ga", 0.5, 0.5, 0.4363], ["Ga", 0.6667, 0.8333, 0.4363], ["Ga", 0.5, 0.0, 0.4363], ["Ga", 0.6667, 0.3333, 0.4363], ["Ga", 0.8333, 0.6667, 0.4363], ["Ga", 0.8333, 0.1667, 0.4363], ["N", 0.1667, 0.6667, 0.4241], ["N", 0.3333, 1.0, 0.4241], ["N", 0.1667, 0.1667, 0.4241], ["N", 0.3333, 0.5, 0.4241], ["N", 0.5, 0.8333, 0.4241], ["N", 0.5, 0.3333, 0.4241], ["N", 0.6667, 0.6667, 0.4241], ["N", 0.8333, 1.0, 0.4241], ["N", 0.6667, 0.1667, 0.4241], ["N", 0.8333, 0.5, 0.4241], ["N", 0.0, 0.8333, 0.4241], ["N", 1.0, 0.3333, 0.4241], ["Ga", 0.1667, 0.6667, 0.3868], ["Ga", 0.3333, 1.0, 0.3868], ["Ga", 0.1667, 0.1667, 0.3868], ["Ga", 0.3333, 0.5, 0.3868], ["Ga", 0.5, 0.8333, 0.3868], ["Ga", 0.5, 0.3333, 0.3868], ["Ga", 0.6667, 0.6667, 0.3868], ["Ga", 0.8333, 1.0, 0.3868], ["Ga", 0.6667, 0.1667, 0.3868], ["Ga", 0.8333, 0.5, 0.3868], ["Ga", 0.0, 0.8333, 0.3868], ["Ga", 1.0, 0.3333, 0.3868], ["N", 0.0, 0.5, 0.3746], ["N", 0.1667, 0.8333, 0.3746], ["N", 0.0, 0.0, 0.3746], ["N", 0.1667, 0.3333, 0.3746], ["N", 0.3333, 0.6667, 0.3746], ["N", 0.3333, 0.1667, 0.3746], ["N", 0.5, 0.5, 0.3746], ["N", 0.6667, 0.8333, 0.3746], ["N", 0.5, 0.0, 0.3746], ["N", 0.6667, 0.3333, 0.3746], ["N", 0.8333, 0.6667, 0.3746], ["N", 0.8333, 0.1667, 0.3746], ["Ga", 0.0, 0.5, 0.3372], ["Ga", 0.1667, 0.8333, 0.3372], ["Ga", 0.0, 0.0, 0.3372], ["Ga", 0.1667, 0.3333, 0.3372], ["Ga", 0.3333, 0.6667, 0.3372], ["Ga", 0.3333, 0.1667, 0.3372], ["Ga", 0.5, 0.5, 0.3372], ["Ga", 0.6667, 0.8333, 0.3372], ["Ga", 0.5, 0.0, 0.3372], ["Ga", 0.6667, 0.3333, 0.3372], ["Ga", 0.8333, 0.6667, 0.3372], ["Ga", 0.8333, 0.1667, 0.3372], ["N", 0.1667, 0.6667, 0.325], ["N", 0.3333, 1.0, 0.325], ["N", 0.1667, 0.1667, 0.325], ["N", 0.3333, 0.5, 0.325], ["N", 0.5, 0.8333, 0.325], ["N", 0.5, 0.3333, 0.325], ["N", 0.6667, 0.6667, 0.325], ["N", 0.8333, 1.0, 0.325], ["N", 0.6667, 0.1667, 0.325], ["N", 0.8333, 0.5, 0.325], ["N", 0.0, 0.8333, 0.325], ["N", 1.0, 0.3333, 0.325], ["H", 0.3333, 1.0, 0.3055], ["H", 0.1667, 0.1667, 0.3055], ["H", 0.3333, 0.5, 0.3055], ["H", 0.5, 0.8333, 0.3055], ["H", 0.6667, 0.6667, 0.3055], ["H", 0.6667, 0.1667, 0.3055], ["H", 0.8333, 0.5, 0.3055], ["H", 0.0, 0.8333, 0.3055], ["H", 1.0, 0.3333, 0.3055], ["Ga", 0.0021, 0.5117, 0.9994], ["Ga", 0.1705, 0.8387, 0.9985], ["Ga", 0.9989, 0.0026, 0.0089], ["Ga", 0.1485, 0.3224, 0.0], ["Ga", 0.3326, 0.668, 0.9964], ["Ga", 0.3331, 0.1659, 0.9974], ["Ga", 0.4963, 0.4991, 0.9989], ["Ga", 0.6737, 0.8449, 0.9974], ["Ga", 0.5065, 0.0042, 0.9967], ["Ga", 0.6715, 0.3347, 0.9996], ["Ga", 0.8294, 0.6681, 0.0062], ["Ga", 0.8585, 0.1804, 0.0004], ["N", 0.1705, 0.6741, 0.0118], ["N", 0.3396, 0.0053, 0.0113], ["N", 0.1693, 0.168, 0.0128], ["N", 0.3256, 0.4941, 0.0101], ["N", 0.5024, 0.8343, 0.0104], ["N", 0.5014, 0.3332, 0.0114], ["N", 0.6635, 0.6713, 0.0117], ["N", 0.8349, 0.0066, 0.014], ["N", 0.6794, 0.1703, 0.0104], ["N", 0.8326, 0.5038, 0.013], ["N", 0.9986, 0.8341, 0.0133], ["N", 0.0041, 0.3503, 0.0146], ["Ga", 0.168, 0.6675, 0.0486], ["Ga", 0.3353, 0.0013, 0.0484], ["Ga", 0.1709, 0.1702, 0.0504], ["Ga", 0.3315, 0.4999, 0.0482], ["Ga", 0.4992, 0.8334, 0.0479], ["Ga", 0.5, 0.3331, 0.0486], ["Ga", 0.6638, 0.6673, 0.0496], ["Ga", 0.8301, 0.0004, 0.0508], ["Ga", 0.6678, 0.1662, 0.0483], ["Ga", 0.8334, 0.4982, 0.0502], ["Ga", 0.0016, 0.8323, 0.0511], ["Ga", 0.0004, 0.3357, 0.0505], ["N", 0.0, 0.5, 0.0618], ["N", 0.1667, 0.8333, 0.0618], ["N", 0.0, 0.0, 0.0618], ["N", 0.1667, 0.3333, 0.0618], ["N", 0.3333, 0.6667, 0.0618], ["N", 0.3333, 0.1667, 0.0618], ["N", 0.5, 0.5, 0.0618], ["N", 0.6667, 0.8333, 0.0618], ["N", 0.5, 0.0, 0.0618], ["N", 0.6667, 0.3333, 0.0618], ["N", 0.8333, 0.6667, 0.0618], ["N", 0.8333, 0.1667, 0.0618], ["Ga", 0.0, 0.5, 0.0991], ["Ga", 0.1667, 0.8333, 0.0991], ["Ga", 0.0, 0.0, 0.0991], ["Ga", 0.1667, 0.3333, 0.0991], ["Ga", 0.3333, 0.6667, 0.0991], ["Ga", 0.3333, 0.1667, 0.0991], ["Ga", 0.5, 0.5, 0.0991], ["Ga", 0.6667, 0.8333, 0.0991], ["Ga", 0.5, 0.0, 0.0991], ["Ga", 0.6667, 0.3333, 0.0991], ["Ga", 0.8333, 0.6667, 0.0991], ["Ga", 0.8333, 0.1667, 0.0991], ["N", 0.1667, 0.6667, 0.1113], ["N", 0.3333, 1.0, 0.1113], ["N", 0.1667, 0.1667, 0.1113], ["N", 0.3333, 0.5, 0.1113], ["N", 0.5, 0.8333, 0.1113], ["N", 0.5, 0.3333, 0.1113], ["N", 0.6667, 0.6667, 0.1113], ["N", 0.8333, 1.0, 0.1113], ["N", 0.6667, 0.1667, 0.1113], ["N", 0.8333, 0.5, 0.1113], ["N", 0.0, 0.8333, 0.1113], ["N", 1.0, 0.3333, 0.1113], ["Ga", 0.1667, 0.6667, 0.1487], ["Ga", 0.3333, 1.0, 0.1487], ["Ga", 0.1667, 0.1667, 0.1487], ["Ga", 0.3333, 0.5, 0.1487], ["Ga", 0.5, 0.8333, 0.1487], ["Ga", 0.5, 0.3333, 0.1487], ["Ga", 0.6667, 0.6667, 0.1487], ["Ga", 0.8333, 1.0, 0.1487], ["Ga", 0.6667, 0.1667, 0.1487], ["Ga", 0.8333, 0.5, 0.1487], ["Ga", 0.0, 0.8333, 0.1487], ["Ga", 1.0, 0.3333, 0.1487], ["N", 0.0, 0.5, 0.1609], ["N", 0.1667, 0.8333, 0.1609], ["N", 0.0, 0.0, 0.1609], ["N", 0.1667, 0.3333, 0.1609], ["N", 0.3333, 0.6667, 0.1609], ["N", 0.3333, 0.1667, 0.1609], ["N", 0.5, 0.5, 0.1609], ["N", 0.6667, 0.8333, 0.1609], ["N", 0.5, 0.0, 0.1609], ["N", 0.6667, 0.3333, 0.1609], ["N", 0.8333, 0.6667, 0.1609], ["N", 0.8333, 0.1667, 0.1609], ["Ga", 0.0, 0.5, 0.1983], ["Ga", 0.1667, 0.8333, 0.1983], ["Ga", 0.0, 0.0, 0.1983], ["Ga", 0.1667, 0.3333, 0.1983], ["Ga", 0.3333, 0.6667, 0.1983], ["Ga", 0.3333, 0.1667, 0.1983], ["Ga", 0.5, 0.5, 0.1983], ["Ga", 0.6667, 0.8333, 0.1983], ["Ga", 0.5, 0.0, 0.1983], ["Ga", 0.6667, 0.3333, 0.1983], ["Ga", 0.8333, 0.6667, 0.1983], ["Ga", 0.8333, 0.1667, 0.1983], ["N", 0.1667, 0.6667, 0.2105], ["N", 0.3333, 1.0, 0.2105], ["N", 0.1667, 0.1667, 0.2105], ["N", 0.3333, 0.5, 0.2105], ["N", 0.5, 0.8333, 0.2105], ["N", 0.5, 0.3333, 0.2105], ["N", 0.6667, 0.6667, 0.2105], ["N", 0.8333, 1.0, 0.2105], ["N", 0.6667, 0.1667, 0.2105], ["N", 0.8333, 0.5, 0.2105], ["N", 0.0, 0.8333, 0.2105], ["N", 1.0, 0.3333, 0.2105], ["H", 0.3333, 1.0, 0.2299], ["H", 0.1667, 0.1667, 0.2299], ["H", 0.3333, 0.5, 0.2299], ["H", 0.5, 0.8333, 0.2299], ["H", 0.6667, 0.6667, 0.2299], ["H", 0.6667, 0.1667, 0.2299], ["H", 0.8333, 0.5, 0.2299], ["H", 0.0, 0.8333, 0.2299], ["H", 1.0, 0.3333, 0.2299], ["O", 0.8816, 0.6561, 0.8707], ["Ba", 0.6969, 0.2508, 0.7088], ["O", 0.4732, 0.3249, 0.7812], ["Ba", 0.243, 0.3649, 0.7828], ["O", 0.9904, 0.4368, 0.5687], ["O", 0.3591, 0.824, 0.7369], ["O", 0.1338, 0.9149, 0.7668], ["Ba", 0.309, 0.8236, 0.5991], ["O", 0.5476, 0.8785, 0.6268], ["Sc", 0.9326, 0.7917, 0.8986], ["O", 0.7417, 0.1402, 0.6678], ["O", 0.9723, 0.8521, 0.7049], ["O", 0.0476, 0.5525, 0.6869], ["O", 0.3268, 0.5314, 0.7416], ["Ba", 0.1696, 0.4018, 0.5929], ["O", 0.1431, 0.8597, 0.9659], ["O", 0.6797, 0.3499, 0.9646], ["O", 0.626, 0.0492, 0.8928], ["Ba", 0.487, 0.571, 0.8635], ["Sc", 0.6388, 0.3111, 0.7693], ["O", 0.6129, 0.4197, 0.9183], ["O", 0.619, 0.8478, 0.7513], ["O", 0.4805, 0.1214, 0.7508], ["Ba", 0.5873, 0.6858, 0.6027], ["O", 0.4533, 0.2662, 0.6227], ["O", 0.7508, 0.4484, 0.7429], ["Ba", 0.5733, 0.0981, 0.8254], ["O", 0.0894, 0.7864, 0.5716], ["Sc", 0.5375, 0.406, 0.8177], ["Ba", 0.7184, 0.3712, 0.8768], ["O", 0.3181, 0.6576, 0.962], ["O", 0.1671, 0.2614, 0.6859], ["Sc", 0.508, 0.3371, 0.9493], ["O", 0.9085, 0.425, 0.9146], ["O", 0.2388, 0.8946, 0.6584], ["O", 0.0461, 0.1768, 0.6232], ["Sc", 0.5294, 0.9676, 0.7611], ["Ba", 0.2673, 0.9684, 0.7131], ["Ba", 0.2815, 0.6855, 0.663], ["O", 0.4551, 0.1908, 0.6893], ["O", 0.8349, 0.7797, 0.6266], ["Sc", 0.3125, 0.1195, 0.7694], ["Sc", 0.4583, 0.7205, 0.7285], ["Ba", 0.6065, 0.7551, 0.8019], ["O", 0.8634, 0.7685, 0.7937], ["O", 0.6039, 0.8498, 0.8494], ["O", 0.4503, 0.8894, 0.7938], ["O", 0.6932, 0.1512, 0.7785], ["Ba", 0.1264, 0.4532, 0.939], ["Ba", 0.1954, 0.748, 0.7896], ["O", 0.2483, 0.1937, 0.7423], ["Ba", 0.9974, 0.968, 0.5949], ["Ba", 0.8461, 0.0433, 0.8625], ["O", 0.9978, 0.1625, 0.5569], ["Ba", 0.3123, 0.8606, 0.935], ["O", 0.5212, 0.018, 0.9624], ["Sc", 0.8887, 0.211, 0.7704], ["O", 0.9772, 0.5095, 0.9652], ["O", 0.2959, 0.1502, 0.5704], ["Ba", 0.8466, 0.7158, 0.7466], ["O", 0.7313, 0.8742, 0.5707], ["O", 0.8593, 0.6933, 0.9323], ["Ba", 0.2436, 0.0611, 0.8549], ["O", 0.4955, 0.714, 0.6914], ["Sc", 0.4851, 0.8784, 0.8745], ["O", 0.5134, 0.5039, 0.9643], ["Sc", 0.8997, 0.4175, 0.8151], ["O", 0.8459, 0.2764, 0.8419], ["O", 0.671, 0.3388, 0.5737], ["O", 0.505, 0.0086, 0.5723], ["Sc", 0.8772, 0.7078, 0.8315], ["O", 0.4897, 0.2814, 0.8475], ["Ba", 0.0127, 0.0902, 0.7223], ["O", 0.0087, 0.405, 0.785], ["O", 0.3192, 0.1858, 0.9628], ["O", 0.9097, 0.2489, 0.7338], ["O", 0.4067, 0.4946, 0.8191], ["O", 0.7108, 0.3824, 0.8055], ["Ba", 0.7075, 0.8924, 0.6638], ["O", 0.8798, 0.9404, 0.9045], ["Ba", 0.6175, 0.7025, 0.9324], ["Ba", 0.127, 0.6695, 0.8709], ["Sc", 0.4764, 0.2905, 0.5865], ["O", 0.9736, 0.0969, 0.7793], ["O", 0.3446, 0.8998, 0.8543], ["Sc", 0.8304, 0.5017, 0.9392], ["O", 0.9819, 0.9221, 0.8364], ["Ba", 0.972, 0.725, 0.6665], ["O", 0.135, 0.8779, 0.9001], ["O", 0.4845, 0.4681, 0.5731], ["O", 0.6723, 0.5962, 0.8333], ["O", 0.7381, 0.8867, 0.9649], ["O", 0.0061, 0.2219, 0.9729], ["Ba", 0.7211, 0.0797, 0.5948], ["O", 0.3474, 0.6575, 0.573], ["O", 0.0073, 0.6203, 0.8255], ["O", 0.1129, 0.5454, 0.6242], ["Ba", 0.08, 0.5118, 0.7316], ["Ba", 0.2255, 0.1474, 0.6509], ["Ba", 0.507, 0.099, 0.6495], ["O", 0.2318, 0.1076, 0.8051], ["Ba", 0.9993, 0.3196, 0.6602], ["O", 0.3786, 0.7006, 0.8941], ["Ba", 0.3952, 0.379, 0.7103], ["Ba", 0.9165, 0.5564, 0.5978], ["Sc", 0.0284, 0.9696, 0.7965], ["Ba", 0.0301, 0.9842, 0.9469], ["Ba", 0.735, 0.1152, 0.9358]]}, "definitions": "The barrier for holes is the channel's valence edge less the insulator's, and that for electrons is the insulator's conduction edge less the channel's. By our own rule, the glass's valence edge passes over one filled level for every 20 anions, which in oxides usually puts it 0.2 to 0.7 eV under the highest, and with nitrogen can put it further. Its conduction edge passes over up to as many empty levels that are spread over fewer than ten atoms.", "run_times": ["r²SCAN and HSE06 on the channel's crystal (4 atoms): 11 s on 16 vCPUs (Intel Xeon).", "melt, quench and vibrations of the glass with PET-MAD, 6 runs (99 atoms): 1,649 to 1,700 s each on 4 vCPUs (AMD EPYC).", "r²SCAN relaxation of the glass in the DFT code, 6 runs (99 atoms): 242 to 866 s each on 16 vCPUs (AMD EPYC).", "levels of the glass in the DFT code, once with HSE06 and twice with dielectric-dependent PBE0, 6 runs (99 atoms): 362 to 1,234 s each on 16 vCPUs (AMD EPYC, Intel Xeon).", "melt and quench of the insulator on the channel with PET-MAD, 10 runs (276 atoms): 623 to 1,453 s each on 16 vCPUs (AMD EPYC, Intel Xeon).", "r²SCAN relaxation of the stack in the DFT code, 10 runs (366 atoms): 510 to 2,183 s each on 16 vCPUs (AMD EPYC, Intel Xeon)."]}